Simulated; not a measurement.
{"formula": "La3PdCu2In3", "space_group": "P-62m", "property": "plasma frequency and Fermi velocity", "method": {"name": "r²SCAN", "program": "The DFT code and BoltzTraP2 26.3.1", "known_error": "In our tests on 28 metals, its plasma frequencies missed the measured ones by 13% in the median and were mostly too high, most of all in the magnets Fe and FeSn, at 1.7 and 2.6 times the measured."}, "notes": ["BoltzTraP2 interpolated the bands from 108 irreducible k-points. The sums over the Fermi surface are at 300 K, without spin–orbit coupling. The plasma frequency is Drude's, unscreened. All electrons are taken to have one mean free path λ, which isn't calculated. Correlations that make electrons heavier are left out."], "values": {"plasma_frequency_eV": 2.94, "rms_fermi_velocity_1e5_m_per_s": 3.67, "resistivity_times_mean_free_path_1e-16_ohm_m2": 21.8, "lowest_plasma_frequency_eV": 2.24, "highest_plasma_frequency_eV": 3.99, "resistivity_times_mean_free_path_along_best_axis_1e-16_ohm_m2": 11.8, "resistivity_times_mean_free_path_along_worst_axis_1e-16_ohm_m2": 37.7}, "structure": {"cell": {"a": 7.682, "c": 4.203}, "sites": [["La", "3f", 0.4157, 0, 0], ["Pd", "1a", 0, 0, 0], ["Cu", "2d", "1/3", "2/3", 0.5], ["In", "3g", 0.7533, 0, 0.5]], "relaxed_in": "r²SCAN", "starting_structure": "a calculated one from the Open Quantum Materials Database"}, "ground_state": {"method": "r²SCAN", "program": "dft", "energy_above_hull_meV_per_atom": 31, "magnetic_order": "none"}, "notes_on_the_results": {"notes": ["The plasma frequency is 2.24 eV in the ab plane and 3.99 along c, with a root mean square of 2.94. On their own k-mesh, these sums have 0.59 states per eV and atom at the Fermi level.", "The resistivity times λ is 37.7 × 10⁻¹⁶ Ω m² in the ab plane and 11.8 along c, with a harmonic mean of 21.8."]}, "run_times": {"this_property": ["r²SCAN single point with band energies (9 atoms, 250 k-points, bands at 42 k-points): 47 s on 4 vCPUs (Intel Xeon).", "r²SCAN single point with band energies, 2 runs (9 atoms, 250 k-points): 8 s (bands at 108 k-points) and 38 s (bands at 320 k-points) on 16 vCPUs.", "BoltzTraP2, band interpolation and Boltzmann transport, 2 runs (9 atoms, 6 bands): 3 s (108 irreducible k-points) and 4 s (42 irreducible k-points) on 4 vCPUs (AMD EPYC).", "Together these used 16 vCPU-minutes."]}}